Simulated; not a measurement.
{"material": "amorphous Hf₀.₅Nb₀.₅O₁.₃₇N₀.₅₉ on GaN", "family": "amorphous insulators on GaN and silicon carbide", "design": {"channel": "GaN", "host": "Nb", "guest": "Hf", "share": 0.5, "nitrogen": 0.3}, "what": "one cell of amorphous Hf₀.₅Nb₀.₅O₁.₃₇N₀.₅₉", "formula": "Hf17Nb17N19O48", "method": "Quenched from the melt with the learned potential PET-MAD, which also gave the vibrations, and relaxed with its cell in r²SCAN (our DFT code). The gap with vibrations is from one snapshot, so its difference from the gap at rest is noisy. A gap is at Γ. It passes over one filled level for every 20 anions, and up to as many empty ones that are spread over fewer than ten atoms. The optical permittivity is from r²SCAN in VASP.", "check_against_measurements": {"summary": "Barriers for holes were compared with 18 photoemission values from three groups, mostly of simple oxides on GaN. A change of insulator within one group's values was 0.63 eV off, against 1.03 eV for predicting no change, but among the metal oxides alone it was hardly better than predicting no change. Barriers for electrons failed the same check (1.6 eV off, no better than no change), and oxynitrides, the interface's own dipole and the other properties are unchecked.", "properties": {"barrier for holes": {"bar": "missed, with an error in a change of 0.63 eV, where 0.5 was allowed and predicting no change gives 1.03", "least_change_taken_as_resolved": "0.65 eV"}}, "failed": {"barrier for electrons": "an error in a change of 1.63 eV, against a bar of 0.50 and 1.60 for predicting no change"}}, "known_limit": "Against 12 measured cases on GaN and SiC, ten of this method's conduction edges were within about 0.8 eV, as often high as low. MgO's was about 3 eV too low, and that of an oxide of Al and Ti 1.5 eV too high. So a change in the barrier for electrons between insulators was no better than predicting none.", "caveats": ["By our own rule, a cell is partly crystallised if its cations' strongest Bragg peak is over half a perfect crystal's. Glassy ones have 0.15 to 0.4 of it, and some lie between.", "The hybrid's gaps of these glasses can miss those of real films by about 2 eV either way. Silica's is 9.9 eV against a measured 8.9 (Afanas'ev and Stesmans, 2000), and MgO's barriers on GaN are 2.3 eV for holes and 0.1 for electrons, against a measured 1.2 and 2.8 (Supardan and colleagues, 2019)."], "quench_ps": 14.1, "partly_crystallised": false, "gap_ev": {"r2scan": 2.604, "hse06": 3.418, "dielectric_dependent_pbe0": 3.675, "dielectric_dependent_pbe0_with_vibrations": 3.33}, "cations": {"Hf": {"anions_around": 6.235, "median_bond_angstrom": 2.113}, "Nb": {"anions_around": 5.588, "median_bond_angstrom": 1.99}}, "largest_force_left_ev_angstrom": 0.049, "structure_from_learned_potential": {"lattice_angstrom": [[11.186, 0.0, 0.0], [0.0, 11.186, 0.0], [0.0, 0.0, 11.186]], "sites_fractional": [["Hf", 0.5954, 0.8136, 0.4636], ["Nb", 0.0372, 0.6275, 0.0551], ["Nb", 0.2595, 0.8114, 0.7794], ["N", 0.5822, 0.4292, 0.386], ["Nb", 0.2178, 0.4913, 0.5151], ["O", 0.4108, 0.5779, 0.257], ["N", 0.9748, 0.8968, 0.9817], ["Nb", 0.9646, 0.1643, 0.7663], ["O", 0.1847, 0.1232, 0.3098], ["O", 0.1144, 0.2493, 0.1298], ["O", 0.6696, 0.9871, 0.4026], ["Hf", 0.032, 0.7392, 0.3684], ["O", 0.3225, 0.6526, 0.836], ["N", 0.9864, 0.9898, 0.7162], ["N", 0.0787, 0.2258, 0.6685], ["Nb", 0.7676, 0.5258, 0.4172], ["O", 0.8414, 0.2089, 0.651], ["Nb", 0.5439, 0.349, 0.9645], ["Hf", 0.2513, 0.2481, 0.745], ["Hf", 0.9444, 0.8249, 0.8128], ["O", 0.1077, 0.7425, 0.786], ["O", 0.5658, 0.6852, 0.7408], ["O", 0.0064, 0.4809, 0.1136], ["O", 0.9344, 0.3571, 0.8193], ["O", 0.9961, 0.7326, 0.1827], ["O", 0.7916, 0.5254, 0.7478], ["O", 0.429, 0.8722, 0.8075], ["O", 0.7569, 0.8426, 0.5618], ["Hf", 0.2795, 0.5125, 0.957], ["O", 0.5107, 0.9303, 0.5775], ["Nb", 0.4588, 0.4185, 0.2692], ["Nb", 0.8971, 0.9094, 0.1439], ["Hf", 0.5861, 0.8136, 0.8759], ["O", 0.7429, 0.8718, 0.1063], ["O", 0.5535, 0.7231, 0.0162], ["N", 0.3752, 0.1125, 0.753], ["Hf", 0.7746, 0.3139, 0.2051], ["Hf", 0.7439, 0.6829, 0.6709], ["O", 0.3372, 0.366, 0.6527], ["Hf", 0.398, 0.0289, 0.9192], ["O", 0.0982, 0.9716, 0.1673], ["N", 0.978, 0.0921, 0.4594], ["Hf", 0.5615, 0.8478, 0.1462], ["O", 0.7802, 0.4832, 0.2574], ["O", 0.635, 0.2596, 0.5735], ["N", 0.8864, 0.0743, 0.1839], ["O", 0.655, 0.2034, 0.2694], ["Nb", 0.0877, 0.0066, 0.5747], ["Nb", 0.4515, 0.5527, 0.7275], ["O", 0.5891, 0.3863, 0.1272], ["N", 0.4475, 0.4638, 0.8791], ["N", 0.0434, 0.154, 0.9227], ["O", 0.8548, 0.3005, 0.0509], ["O", 0.3888, 0.2385, 0.245], ["Nb", 0.3227, 0.7064, 0.3282], ["O", 0.486, 0.0046, 0.2024], ["O", 0.9014, 0.6303, 0.4167], ["Nb", 0.0147, 0.1581, 0.2585], ["Hf", 0.54, 0.0984, 0.3419], ["N", 0.3501, 0.391, 0.4146], ["N", 0.1803, 0.609, 0.3976], ["O", 0.4206, 0.748, 0.448], ["O", 0.091, 0.493, 0.6315], ["N", 0.2261, 0.1211, 0.5552], ["O", 0.6119, 0.7748, 0.2958], ["O", 0.1012, 0.5004, 0.9051], ["O", 0.89, 0.862, 0.3198], ["Nb", 0.2813, 0.217, 0.4186], ["N", 0.2231, 0.9333, 0.89], ["Hf", 0.7352, 0.3563, 0.692], ["Hf", 0.9787, 0.5384, 0.7682], ["O", 0.3653, 0.015, 0.3914], ["Hf", 0.0151, 0.3353, 0.9901], ["N", 0.282, 0.0664, 0.0678], ["Hf", 0.8415, 0.9583, 0.4548], ["O", 0.3426, 0.4178, 0.1022], ["O", 0.6661, 0.6437, 0.5079], ["O", 0.7579, 0.8108, 0.8092], ["Nb", 0.3854, 0.0385, 0.5959], ["O", 0.9213, 0.6944, 0.6806], ["O", 0.6627, 0.3115, 0.8567], ["Nb", 0.3027, 0.2399, 0.0826], ["O", 0.0212, 0.8619, 0.5054], ["O", 0.3345, 0.5854, 0.6035], ["O", 0.2042, 0.641, 0.0624], ["N", 0.8298, 0.4151, 0.5259], ["O", 0.1946, 0.8318, 0.3289], ["N", 0.5716, 0.46, 0.6574], ["N", 0.4427, 0.2121, 0.9805], ["Hf", 0.9621, 0.2812, 0.5068], ["O", 0.2303, 0.3185, 0.9192], ["N", 0.9247, 0.2838, 0.3203], ["Hf", 0.2832, 0.9699, 0.238], ["O", 0.3736, 0.8102, 0.1948], ["O", 0.1381, 0.3299, 0.4597], ["N", 0.4446, 0.184, 0.4953], ["Nb", 0.1087, 0.0114, 0.9964], ["O", 0.5534, 0.9604, 0.9765], ["O", 0.2485, 0.9023, 0.6293], ["Nb", 0.5054, 0.3557, 0.5299], ["O", 0.9351, 0.6559, 0.9187]]}, "structure_after_r2scan": {"lattice_angstrom": [[10.811, -0.115, 0.129], [-0.115, 11.4, 0.24], [0.129, 0.24, 11.47]], "sites_fractional": [["Hf", 0.5943, 0.8108, 0.442], ["Nb", 0.0361, 0.6354, 0.0515], ["Nb", 0.2704, 0.8158, 0.7865], ["N", 0.5902, 0.4127, 0.3727], ["Nb", 0.2136, 0.483, 0.5252], ["O", 0.4079, 0.5707, 0.2488], ["N", 0.9861, 0.8744, 0.9963], ["Nb", 0.9941, 0.1664, 0.7852], ["O", 0.1217, 0.1628, 0.3254], ["O", 0.125, 0.2766, 0.1343], ["O", 0.6722, 0.9748, 0.3741], ["Hf", 0.0278, 0.7263, 0.3798], ["O", 0.3574, 0.6713, 0.8409], ["N", 0.0113, 0.9906, 0.7539], ["N", 0.1358, 0.2342, 0.7352], ["Nb", 0.762, 0.5244, 0.4283], ["O", 0.8704, 0.2341, 0.6772], ["Nb", 0.5343, 0.3609, 0.9616], ["Hf", 0.3124, 0.2824, 0.7816], ["Hf", 0.9404, 0.8264, 0.8292], ["O", 0.1171, 0.7423, 0.8111], ["O", 0.5792, 0.6791, 0.7249], ["O", 0.9951, 0.4876, 0.1022], ["O", 0.9333, 0.3771, 0.8432], ["O", 0.0007, 0.7167, 0.1914], ["O", 0.802, 0.5331, 0.7186], ["O", 0.4467, 0.8957, 0.7727], ["O", 0.7535, 0.8506, 0.5429], ["Hf", 0.2898, 0.5309, 0.9552], ["O", 0.4867, 0.9495, 0.5088], ["Nb", 0.4486, 0.4146, 0.266], ["Nb", 0.9086, 0.8852, 0.161], ["Hf", 0.5758, 0.7992, 0.86], ["O", 0.7526, 0.8689, 0.1073], ["O", 0.5582, 0.7144, 0.0087], ["N", 0.3902, 0.124, 0.7438], ["Hf", 0.7424, 0.3327, 0.2286], ["Hf", 0.761, 0.7011, 0.6464], ["O", 0.3475, 0.3702, 0.6303], ["Hf", 0.4104, 0.0364, 0.9076], ["O", 0.1039, 0.9633, 0.1569], ["N", 0.9494, 0.0819, 0.5203], ["Hf", 0.5651, 0.8352, 0.1331], ["O", 0.8027, 0.4957, 0.2753], ["O", 0.6317, 0.2498, 0.5938], ["N", 0.8952, 0.0321, 0.2406], ["O", 0.6296, 0.2009, 0.2791], ["Nb", 0.0738, 0.9895, 0.587], ["Nb", 0.4606, 0.5499, 0.7037], ["O", 0.6039, 0.3843, 0.1165], ["N", 0.4268, 0.4488, 0.8451], ["N", 0.0276, 0.1512, 0.9548], ["O", 0.877, 0.2798, 0.1094], ["O", 0.3689, 0.2536, 0.2305], ["Nb", 0.3187, 0.6954, 0.3217], ["O", 0.4869, 0.9849, 0.2016], ["O", 0.8973, 0.6316, 0.4683], ["Nb", 0.9791, 0.1833, 0.2288], ["Hf", 0.5237, 0.0754, 0.3453], ["N", 0.3431, 0.3847, 0.4046], ["N", 0.179, 0.5974, 0.4026], ["O", 0.4142, 0.7392, 0.4379], ["O", 0.09, 0.5019, 0.6398], ["N", 0.212, 0.1015, 0.5465], ["O", 0.6088, 0.7613, 0.2836], ["O", 0.1121, 0.5183, 0.9059], ["O", 0.8767, 0.8207, 0.3235], ["Nb", 0.2613, 0.2116, 0.4134], ["N", 0.2452, 0.9315, 0.8982], ["Hf", 0.7395, 0.3626, 0.6915], ["Hf", 0.9811, 0.5523, 0.7749], ["O", 0.3237, 0.0541, 0.3409], ["Hf", 0.0219, 0.3481, 0.9912], ["N", 0.2838, 0.0765, 0.0614], ["Hf", 0.8493, 0.9637, 0.4198], ["O", 0.3762, 0.4241, 0.0777], ["O", 0.658, 0.6487, 0.5018], ["O", 0.7535, 0.8152, 0.7992], ["Nb", 0.3746, 0.0418, 0.601], ["O", 0.938, 0.7149, 0.6916], ["O", 0.6638, 0.3381, 0.8594], ["Nb", 0.2911, 0.2428, 0.0808], ["O", 0.0204, 0.8637, 0.4914], ["O", 0.3293, 0.5891, 0.605], ["O", 0.2101, 0.6446, 0.0633], ["N", 0.8238, 0.403, 0.5195], ["O", 0.1931, 0.8199, 0.3222], ["N", 0.5769, 0.4601, 0.6279], ["N", 0.4387, 0.2225, 0.9527], ["Hf", 0.9487, 0.2674, 0.5054], ["O", 0.2193, 0.3339, 0.939], ["N", 0.8863, 0.2581, 0.3382], ["Hf", 0.2858, 0.9521, 0.214], ["O", 0.3708, 0.7965, 0.1816], ["O", 0.1264, 0.3286, 0.4852], ["N", 0.4315, 0.1769, 0.4857], ["Nb", 0.1101, 0.0032, 0.9898], ["O", 0.5503, 0.9427, 0.9671], ["O", 0.2481, 0.8982, 0.638], ["Nb", 0.5111, 0.3405, 0.5203], ["O", 0.9228, 0.654, 0.9229]]}, "run_times": ["r²SCAN and HSE06 on the channel's crystal in our DFT code (4 atoms): 11 s on 16 vCPUs (Intel Xeon).", "melt, quench and vibrations of the glass with PET-MAD, 6 runs (101 atoms): 1,695 to 5,231 s each on 4 vCPUs (AMD EPYC).", "r²SCAN relaxation of the glass in our DFT code, 6 runs (101 atoms): 303 to 1,516 s each on 16 vCPUs (Intel Xeon).", "levels of the glass in our DFT code, once with HSE06 and twice with dielectric-dependent PBE0, 6 runs (101 atoms): 376 to 918 s each on 16 vCPUs (Intel Xeon).", "melt and quench of the insulator on the channel with PET-MAD, 10 runs (282 atoms): 659 to 2,137 s each on 16 vCPUs (AMD EPYC, Intel Xeon).", "r²SCAN relaxation of the stack in our DFT code, 10 runs (372 atoms): 440 to 1,296 s each on 16 vCPUs (Intel Xeon)."]}